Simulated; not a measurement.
{"formula": "Rb2KAcCl6", "space_group": "P2_1/c", "property": "relaxed structure and formation energy", "method": {"name": "r²SCAN+rVV10", "program": "dft", "known_error": "On compounds with a large volume per atom in our tests, it missed measured formation enthalpies by 0.06 eV per atom and volumes by 1.7% on average."}, "notes": ["A learned potential took the relaxation's first steps, and DFT finished it. No distortion of lower symmetry was looked for, except any that an order of spins or orbitals brings, so the crystal may be unstable against one.", "The values with spin–orbit coupling rest on a further run, with no atom moved. All the others leave it out.", "The hull is built from a list of measured and predicted phases of these elements, in the same method. Most of those were relaxed by a learned potential and then loosely by DFT, which in a few left the potential's cell as it was.", "A label such as Cl1 counts that element's sites, in the structure's order.", "The formation energy is relative to bcc Rb, bcc K, fcc Ac and Cl₂ molecules.", "Our list of phases has no other structure of this formula, so none was compared.", "Actinium has no stable isotope, so this crystal is radioactive.", "The gap of a halide in r²SCAN+rVV10 is typically 25 to 35% too narrow, by our tests."], "values": {"formation_energy_eV_per_atom": -2.523, "energy_above_hull_meV_per_atom": 60, "cohesive_energy_eV_per_atom": 3.95, "band_gap_eV": 5.94, "gap_is_direct": false, "least_direct_gap_eV": 6.0, "density_g_per_cm3": 3.12, "volume_Å3_per_atom": 34.58, "magnetic_order": "none", "formation_energy_with_spin_orbit_eV_per_atom": -2.522, "band_gap_with_spin_orbit_eV": 5.93, "least_direct_gap_with_spin_orbit_eV": 5.96, "dimensions_of_bonding": 3, "is_polar": false, "nearest_neighbours_Å": {"Ac–Cl": 2.87, "K–Cl": 3.06, "Rb–Cl": 3.25}, "neighbours": {"Rb": "7 Cl at 3.25 to 3.74 Å [1 more Cl at 4.18 Å]", "K": "6 Cl (4 at 3.06 and 2 at 3.09 Å) [KCl₆ octahedron, angles 83 to 97°]", "Ac": "6 Cl (4 at 2.87 and 2 at 2.88 Å) [AcCl₆ octahedron]", "Cl1": "1 Ac at 2.87 Å, 1 K at 3.06 Å and 3 Rb (1 at 3.27, 1 at 3.54 and 1 at 3.74 Å)", "Cl2": "1 Ac at 2.88 Å, 1 K at 3.09 Å and 2 Rb at 3.29 and 3.44 Å", "Cl3": "1 Ac at 2.87 Å, 1 K at 3.06 Å and 2 Rb at 3.25 and 3.27 Å"}, "lowest_mixture_of_other_formulas": [{"formula": "Rb2AcCl5", "space_group": "Pnma", "share_of_atoms": 0.8, "formation_energy_eV_per_atom": -2.657, "structure_is_by_analogy": true}, {"formula": "KCl", "space_group": "Fm-3m", "share_of_atoms": 0.2, "formation_energy_eV_per_atom": -2.288, "structure_is_from": "the Materials Project"}], "energy_above_that_mixture_meV_per_atom": 60}, "structure": {"cell": {"a": 7.662, "b": 8.247, "c": 13.043, "beta": 122.94}, "sites": [["Rb", "4e", 0.2108, 0.079, 0.743], ["K", "2a", 0, 0, 0], ["Ac", "2d", 0.5, 0, 0.5], ["Cl", "4e", 0.1395, 0.1839, 0.4435], ["Cl", "4e", 0.2489, 0.7106, 0.4273], ["Cl", "4e", 0.389, 0.0565, 0.2545]], "relaxed_in": "r²SCAN+rVV10", "before_relaxation": {"source": "a calculated one from the Alexandria database", "space_group": "P2_1/c", "cell": {"a": 7.948, "b": 8.328, "c": 13.61, "beta": 123.98}, "sites": [["Rb", "4e", 0.2158, 0.067, 0.7424], ["K", "2a", 0, 0, 0], ["Ac", "2d", 0.5, 0, 0.5], ["Cl", "4e", 0.1534, 0.1911, 0.4419], ["Cl", "4e", 0.2409, 0.7192, 0.4256], ["Cl", "4e", 0.3893, 0.0562, 0.2615]]}}, "notes_on_the_results": {"notes": ["No moments survive from a start with parallel spins.", "The band gap is indirect, from the zone-boundary point k = (0.5, 0, 0) to Γ. The least direct gap lies at Γ. Here k is in the reciprocal axes of the conventional cell."]}, "run_times": {"relaxation_and_ground_state": ["The learned potential PET-MAD, first guess at the structure, which DFT may not use (20 atoms): 10 s on 4 vCPUs (Intel Xeon).", "r²SCAN+rVV10 single point, 2 runs (20 atoms): 25 s (60 k-points) and 70 s (18 k-points, spin-polarised) on 16 vCPUs (Intel Xeon).", "r²SCAN+rVV10 single point (20 atoms, 12 k-points): 83 s on 4 vCPUs (Intel Xeon).", "r²SCAN+rVV10 relaxation (20 atoms, 18 k-points, 11 steps): 3.2 min on 16 vCPUs (Intel Xeon).", "r²SCAN+rVV10 single point with band energies, 2 runs (20 atoms, 18 k-points): 39 s (bands at 29 k-points) and 54 s (bands at 69 k-points) on 16 vCPUs (Intel Xeon).", "r²SCAN+rVV10+SOC single point with band energies (20 atoms, 12 k-points, bands at 13 k-points): 2.3 min on 16 vCPUs (Intel Xeon).", "Together these used 2.4 vCPU-hours."]}}